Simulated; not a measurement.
{"formula": "W7MoSe16", "space_group": "P-6m2", "property": "shifts of the vibrations at Γ with pressure", "method": {"name": "harmonic modes at Γ, from force constants by displacements in r²SCAN+rVV10, in cells with 2% less and more volume, with the shape and atoms relaxed", "program": "The DFT code, with our own scripts for the modes and their slopes", "known_error": "In our tests on 14 insulators without moments, half of 62 measured slopes, all under 10 cm⁻¹ per GPa, were met within 0.4, and nine in ten within 1.1."}, "notes": ["A Grüneisen parameter is −d ln ν/d ln V, and a slope is that times the frequency over the bulk modulus, both at zero pressure and 0 K.", "Under 50 cm⁻¹ neither a Grüneisen parameter nor a slope counts as a value, since a small error in the forces can change them much.", "In our tests, two codes' Grüneisen parameters differed by up to 0.15 for lines above 170 cm⁻¹, and mostly by up to 0.4 for those from 90 to 150, and none under 90 was compared. For a line near 90 cm⁻¹ that pressure softens fast, they were −5.9 and −4.4.", "Polar modes are taken at their transverse frequencies.", "The values leave out spin–orbit coupling."], "caution": "The crystal's structure or ground state is in some doubt; see the notes after the results.", "values": {"highest_mode_slope_cm-1_per_GPa": 2.1, "highest_mode_gruneisen_parameter": 0.25, "least_gruneisen_parameter_of_modes_from_50_cm-1": 0.1, "modes": [{"frequency_cm-1": 22, "symmetry": "E′", "allowed_in": "Raman and infrared", "gruneisen_parameter": null, "slope_cm-1_per_GPa": null, "kinetic_energy_and_motion": "W 49%, Se 48%"}, {"frequency_cm-1": 38, "symmetry": "A2″", "allowed_in": "infrared", "gruneisen_parameter": null, "slope_cm-1_per_GPa": null, "kinetic_energy_and_motion": "W 49%, Se 47%"}, {"frequency_cm-1": 98, "symmetry": "A2′", "allowed_in": "neither Raman nor infrared", "gruneisen_parameter": 0.2, "slope_cm-1_per_GPa": 0.5, "kinetic_energy_and_motion": "W 52%, Se 48%"}, {"frequency_cm-1": 99, "symmetry": "E′", "allowed_in": "Raman and infrared", "gruneisen_parameter": 0.3, "slope_cm-1_per_GPa": 0.7, "kinetic_energy_and_motion": "W 50%, Se 49%"}, {"frequency_cm-1": 101, "symmetry": "A2′", "allowed_in": "neither Raman nor infrared", "gruneisen_parameter": 0.5, "slope_cm-1_per_GPa": 1.4, "kinetic_energy_and_motion": "W 52%, Se 48%"}, {"frequency_cm-1": 103, "symmetry": "E′", "allowed_in": "Raman and infrared", "gruneisen_parameter": 0.5, "slope_cm-1_per_GPa": 1.2, "kinetic_energy_and_motion": "Se 51%, W 43%"}, {"frequency_cm-1": 121, "symmetry": "E″", "allowed_in": "Raman", "gruneisen_parameter": 0.3, "slope_cm-1_per_GPa": 0.9, "kinetic_energy_and_motion": "W 57%, Se 43%"}, {"frequency_cm-1": 124, "symmetry": "A2″", "allowed_in": "infrared", "gruneisen_parameter": 0.4, "slope_cm-1_per_GPa": 1.2, "kinetic_energy_and_motion": "W 55%, Se 43%"}, {"frequency_cm-1": 127, "symmetry": "E″", "allowed_in": "Raman", "gruneisen_parameter": 0.7, "slope_cm-1_per_GPa": 2.3, "kinetic_energy_and_motion": "W 59%, Se 41%"}, {"frequency_cm-1": 129, "symmetry": "A1′", "allowed_in": "Raman", "gruneisen_parameter": 0.1, "slope_cm-1_per_GPa": 0.3, "kinetic_energy_and_motion": "W 70%, Se 30%"}, {"frequency_cm-1": 130, "symmetry": "E′", "allowed_in": "Raman and infrared", "gruneisen_parameter": 0.2, "slope_cm-1_per_GPa": 0.6, "kinetic_energy_and_motion": "W 70%, Se 30%"}, {"frequency_cm-1": 132, "symmetry": "A1′", "allowed_in": "Raman", "gruneisen_parameter": 0.3, "slope_cm-1_per_GPa": 1.0, "kinetic_energy_and_motion": "W 71%, Se 29%"}, {"frequency_cm-1": 140, "symmetry": "A2″", "allowed_in": "infrared", "gruneisen_parameter": 0.6, "slope_cm-1_per_GPa": 2.2, "kinetic_energy_and_motion": "Se 62%, Mo 25%"}, {"frequency_cm-1": 144, "symmetry": "E′", "allowed_in": "Raman and infrared", "gruneisen_parameter": 0.2, "slope_cm-1_per_GPa": 0.8, "kinetic_energy_and_motion": "Se 45%, W 34%, Mo 21%"}, {"frequency_cm-1": 173, "symmetry": "E″", "allowed_in": "Raman", "gruneisen_parameter": 0.23, "slope_cm-1_per_GPa": 1.0, "kinetic_energy_and_motion": "Se 100%"}, {"frequency_cm-1": 175, "symmetry": "E″", "allowed_in": "Raman", "gruneisen_parameter": 0.3, "slope_cm-1_per_GPa": 1.4, "kinetic_energy_and_motion": "Se 100%"}, {"frequency_cm-1": 191, "symmetry": "E″", "allowed_in": "Raman", "gruneisen_parameter": 0.26, "slope_cm-1_per_GPa": 1.3, "kinetic_energy_and_motion": "Se 100%"}, {"frequency_cm-1": 192, "symmetry": "A1″", "allowed_in": "neither Raman nor infrared", "gruneisen_parameter": 0.24, "slope_cm-1_per_GPa": 1.2, "kinetic_energy_and_motion": "Se 100%"}, {"frequency_cm-1": 194, "symmetry": "E″", "allowed_in": "Raman", "gruneisen_parameter": 0.34, "slope_cm-1_per_GPa": 1.7, "kinetic_energy_and_motion": "Se 100%"}, {"frequency_cm-1": 194, "symmetry": "A1″", "allowed_in": "neither Raman nor infrared", "gruneisen_parameter": 0.35, "slope_cm-1_per_GPa": 1.8, "kinetic_energy_and_motion": "Se 100%"}, {"frequency_cm-1": 210, "symmetry": "E″", "allowed_in": "Raman", "gruneisen_parameter": 0.31, "slope_cm-1_per_GPa": 1.7, "kinetic_energy_and_motion": "Se 99%"}, {"frequency_cm-1": 211, "symmetry": "A2″", "allowed_in": "infrared", "gruneisen_parameter": 0.3, "slope_cm-1_per_GPa": 1.6, "kinetic_energy_and_motion": "Se 99%; stretches W–Se"}, {"frequency_cm-1": 216, "symmetry": "E″", "allowed_in": "Raman", "gruneisen_parameter": 0.6, "slope_cm-1_per_GPa": 3.3, "kinetic_energy_and_motion": "Se 99%; stretches W–Se"}, {"frequency_cm-1": 217, "symmetry": "A2″", "allowed_in": "infrared", "gruneisen_parameter": 0.61, "slope_cm-1_per_GPa": 3.4, "kinetic_energy_and_motion": "Se 99%; stretches W–Se"}, {"frequency_cm-1": 227, "symmetry": "A1′", "allowed_in": "Raman", "gruneisen_parameter": 0.39, "slope_cm-1_per_GPa": 2.2, "kinetic_energy_and_motion": "Se 99%"}, {"frequency_cm-1": 231, "symmetry": "E′", "allowed_in": "Raman and infrared", "gruneisen_parameter": 0.36, "slope_cm-1_per_GPa": 2.1, "kinetic_energy_and_motion": "Se 99%"}, {"frequency_cm-1": 232, "symmetry": "A1′", "allowed_in": "Raman", "gruneisen_parameter": 0.38, "slope_cm-1_per_GPa": 2.2, "kinetic_energy_and_motion": "Se 99%"}, {"frequency_cm-1": 232, "symmetry": "E′", "allowed_in": "Raman and infrared", "gruneisen_parameter": 0.39, "slope_cm-1_per_GPa": 2.3, "kinetic_energy_and_motion": "Se 98%"}, {"frequency_cm-1": 240, "symmetry": "A2′", "allowed_in": "neither Raman nor infrared", "gruneisen_parameter": 0.28, "slope_cm-1_per_GPa": 1.7, "kinetic_energy_and_motion": "Se 52%, W 48%; stretches W–Se"}, {"frequency_cm-1": 241, "symmetry": "E′", "allowed_in": "Raman and infrared", "gruneisen_parameter": 0.29, "slope_cm-1_per_GPa": 1.8, "kinetic_energy_and_motion": "Se 52%, W 48%; stretches W–Se"}, {"frequency_cm-1": 241, "symmetry": "A2′", "allowed_in": "neither Raman nor infrared", "gruneisen_parameter": 0.31, "slope_cm-1_per_GPa": 1.9, "kinetic_energy_and_motion": "Se 52%, W 48%; stretches W–Se"}, {"frequency_cm-1": 244, "symmetry": "E′", "allowed_in": "Raman and infrared", "gruneisen_parameter": 0.27, "slope_cm-1_per_GPa": 1.7, "kinetic_energy_and_motion": "Se 53%, W 46%; stretches W–Se"}, {"frequency_cm-1": 248, "symmetry": "E′", "allowed_in": "Raman and infrared", "gruneisen_parameter": 0.21, "slope_cm-1_per_GPa": 1.4, "kinetic_energy_and_motion": "Se 54%, W 46%; stretches W–Se"}, {"frequency_cm-1": 250, "symmetry": "A1′", "allowed_in": "Raman", "gruneisen_parameter": 0.18, "slope_cm-1_per_GPa": 1.1, "kinetic_energy_and_motion": "Se 100%; stretches W–Se"}, {"frequency_cm-1": 254, "symmetry": "A1′", "allowed_in": "Raman", "gruneisen_parameter": 0.42, "slope_cm-1_per_GPa": 2.7, "kinetic_energy_and_motion": "Se 100%; stretches W–Se"}, {"frequency_cm-1": 257, "symmetry": "E″", "allowed_in": "Raman", "gruneisen_parameter": 0.37, "slope_cm-1_per_GPa": 2.4, "kinetic_energy_and_motion": "Se 59%, W 41%; stretches W–Se"}, {"frequency_cm-1": 258, "symmetry": "E′", "allowed_in": "Raman and infrared", "gruneisen_parameter": 0.29, "slope_cm-1_per_GPa": 1.9, "kinetic_energy_and_motion": "Se 62%, W 34%; stretches W–Se"}, {"frequency_cm-1": 259, "symmetry": "A2″", "allowed_in": "infrared", "gruneisen_parameter": 0.37, "slope_cm-1_per_GPa": 2.4, "kinetic_energy_and_motion": "Se 59%, W 41%; stretches W–Se"}, {"frequency_cm-1": 259, "symmetry": "E″", "allowed_in": "Raman", "gruneisen_parameter": 0.37, "slope_cm-1_per_GPa": 2.5, "kinetic_energy_and_motion": "Se 59%, W 41%; stretches W–Se"}, {"frequency_cm-1": 265, "symmetry": "A1′", "allowed_in": "Raman", "gruneisen_parameter": 0.34, "slope_cm-1_per_GPa": 2.3, "kinetic_energy_and_motion": "Se 71%, W 29%; stretches W–Se"}, {"frequency_cm-1": 266, "symmetry": "E′", "allowed_in": "Raman and infrared", "gruneisen_parameter": 0.36, "slope_cm-1_per_GPa": 2.4, "kinetic_energy_and_motion": "Se 71%, W 29%; stretches W–Se"}, {"frequency_cm-1": 266, "symmetry": "A1′", "allowed_in": "Raman", "gruneisen_parameter": 0.38, "slope_cm-1_per_GPa": 2.6, "kinetic_energy_and_motion": "Se 71%, W 29%; stretches W–Se"}, {"frequency_cm-1": 280, "symmetry": "A2″", "allowed_in": "infrared", "gruneisen_parameter": 0.33, "slope_cm-1_per_GPa": 2.4, "kinetic_energy_and_motion": "Se 49%, W 34%, Mo 18%; stretches W–Se"}, {"frequency_cm-1": 292, "symmetry": "E′", "allowed_in": "Raman and infrared", "gruneisen_parameter": 0.33, "slope_cm-1_per_GPa": 2.5, "kinetic_energy_and_motion": "Mo 60%, Se 39%; stretches Mo–Se"}, {"frequency_cm-1": 309, "symmetry": "A2″", "allowed_in": "infrared", "gruneisen_parameter": 0.24, "slope_cm-1_per_GPa": 1.9, "kinetic_energy_and_motion": "Se 54%, W 46%; stretches W–Se"}, {"frequency_cm-1": 333, "symmetry": "A2″", "allowed_in": "infrared", "gruneisen_parameter": 0.25, "slope_cm-1_per_GPa": 2.1, "kinetic_energy_and_motion": "Mo 48%, Se 40%; stretches Mo–Se"}], "bulk_modulus_GPa": 39, "percent_change_of_axes_for_1_percent_of_volume": {"a": 0.13, "c": 0.75}}, "structure": {"cell": {"a": 6.602, "c": 13.143}, "sites": [["W", "1a", 0, 0, 0], ["W", "3j", 0.5, 0.5, 0], ["W", "3k", 0.8327, 0.1673, 0.5], ["Mo", "1d", "1/3", "2/3", 0.5], ["Se", "2g", 0, 0, 0.3737], ["Se", "2h", "1/3", "2/3", 0.1267], ["Se", "6n", 0.5001, 0.4999, 0.3734], ["Se", "6n", 0.8333, 0.1667, 0.1267]], "relaxed_in": "r²SCAN+rVV10", "starting_structure": "an ordered model of a disordered alloy, made by putting other elements into a structure from the Materials Project or the Crystallography Open Database and relaxing it with the learned potential PET-OMat"}, "ground_state": {"method": "r²SCAN+rVV10", "program": "dft", "energy_above_hull_meV_per_atom": 0, "magnetic_order": "none"}, "notes_on_the_results": {"notes": ["A separate calculation of its harmonic spectrum, by frozen waves, found no imaginary mode at its own wavevectors.", "The remaining notes are on the crystal's structure and ground state.", "At its size, the gap in r²SCAN+rVV10 is typically 20 to 40% too narrow, by our tests, and can be under half the real one."]}, "run_times": {"this_property": ["r²SCAN+rVV10 relaxation in a fixed cell, 7 runs (24 atoms, 108 k-points): from 21 s (1 step) to 53 s (5 steps) on 16 vCPUs (AMD EPYC), summing to 3.6 min.", "r²SCAN+rVV10 finite-difference Γ-point phonons with their ground state, 4 runs (24 atoms): from 10 min (75 k-points) to 33 min (256 k-points) on 16 vCPUs (AMD EPYC), summing to 99 min.", "Together these used 27 vCPU-hours."]}}